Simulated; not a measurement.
{"material": "amorphous Al₅₆Hf₄₄ oxynitride with 45% N", "family": "amorphous high-κ oxides", "design": {"base": "Hf", "second": "Al", "second_percent": 56, "third": null, "third_percent": 0, "fourth": null, "fourth_percent": 0, "nitrogen": 45}, "nominal_atomic_percent": {"Al": 23.29, "Hf": 18.3, "N": 26.28, "O": 32.12}, "method": "One cell of this glass, which learned potentials quenched from the melt and DFT then relaxed. One cell's values scatter about the glass's. Springs kept the hot anions from pairing. So fast a quench leaves more disorder than a real glass has, and the composition may really crystallise or unmix. VASP then calculated the cells in r²SCAN+rVV10 at one k-point, without spin. A learned potential proposes how the ions follow a strain or a field, and directions in which it slides are pinned. That can leave one cell's modulus a fifth too high. The moduli are Voigt's averages, an upper bound. Neighbours are counted within 1.32 times the cation's usual distance to its three nearest anions, and their means are over the cations. The mean bond length averages each kind of bond's median. The formation energy is from the elements' crystals and molecules, with no correction. The electrons' responses are plain r²SCAN's. The spectrum is of independent electrons on a finer mesh, with the empty bands raised by HSE06's shift. Tauc's line is fitted where α is 30,000 to 200,000 per cm, and no gap is given where it ends well below the cells' lowest transitions. The index is at 633 nm, from ε∞ in a finite field, with that spectrum's dispersion.", "check_against_measurements": {"summary": "Against measurements on dense films and bulk glasses of oxides and oxynitrides, this method's mean error, and its root-mean-square error in a change, were: density 1% low and 5% (45 cases); Young's modulus 18% low and 21% (29 cases); index 1% high and 3% (34 cases); dielectric constant κ 3% low and 37% (76 cases); Tauc gap 13% low and 23% (31 cases, and 1 with no value). Over amorphous materials of all sorts, they were 1% high and 2% for 50 bond lengths, and 1% high and 13% for 53 coordination numbers. No formation energy or thermal conductivity was compared.", "properties": {"density": {"bar": "met", "least_change_taken_as_resolved": "12%"}, "Young's modulus": {"bar": "missed, with an error in a change of 21% (23% among films), against a bar of 11% and 64% for predicting no change", "least_change_taken_as_resolved": "26%"}, "refractive index": {"bar": "missed, with an error in a change of 4.1% among films, against a bar of 3.5% and 19% for predicting no change", "least_change_taken_as_resolved": "7%"}, "dielectric constant κ": {"bar": "missed, with an error in a change of 37% (45% among films), against a bar of 15% and 90% for predicting no change", "least_change_taken_as_resolved": "57%"}, "Tauc gap": {"bar": "missed, with an error in a change of 23%, against a bar of 9% and 39% for predicting no change", "least_change_taken_as_resolved": "26%"}, "mean bond length": {"bar": "missed, with an error in a change of 2.7% among films, against a bar of 2% and 22% for predicting no change", "least_change_taken_as_resolved": "4%"}, "mean coordination number": {"bar": "missed, with an error in a change of 13% (15% among films), against a bar of 10% and 69% for predicting no change", "least_change_taken_as_resolved": "17%"}}}, "atoms_in_the_cell": {"Al": 24, "Hf": 18, "N": 26, "O": 33}, "density_g_per_cm3": 6.733, "youngs_modulus_gpa": 162.005, "mean_coordination": 4.976, "mean_bond_length_angstrom": 1.997, "formation_energy_ev_per_atom": -2.532, "static_dielectric_constant": 16.445, "refractive_index": 2.153, "tauc_gap_ev": 4.079, "bulk_modulus_gpa": 133.294, "shear_modulus_gpa": 62.433, "electronic_dielectric_constant": 4.451, "hse06_gap_between_levels_at_gamma_ev": 4.034, "failures": [], "structure_from_the_learned_potential": {"cubic_cell_side_angstrom": 10.534, "positions_angstrom": {"Al": [[2.989, 5.247, 5.865], [0.891, 2.966, 4.186], [0.485, 7.571, 6.762], [6.908, 1.294, 9.925], [9.746, 6.408, 9.354], [8.637, 5.793, 1.036], [7.36, 7.404, 7.447], [4.528, 7.245, 9.249], [7.335, 4.348, 3.612], [1.737, 3.002, 0.86], [0.304, 10.151, 4.302], [9.643, 2.996, 1.886], [7.026, 3.318, 1.327], [3.147, 9.63, 3.484], [2.117, 5.114, 8.884], [3.336, 8.171, 6.223], [4.751, 5.028, 0.442], [6.815, 4.953, 9.093], [5.373, 9.197, 1.954], [5.226, 1.451, 3.144], [7.351, 0.824, 7.43], [7.961, 1.691, 4.686], [1.779, 8.029, 9.035], [1.61, 1.374, 9.187]], "Hf": [[5.857, 4.197, 6.293], [10.454, 1.651, 6.835], [3.096, 1.267, 5.682], [5.442, 6.778, 3.822], [5.902, 9.65, 5.258], [8.73, 8.002, 4.427], [8.932, 4.685, 6.228], [10.53, 8.405, 1.652], [8.284, 0.221, 2.041], [3.004, 10.191, 0.575], [3.998, 4.066, 3.16], [7.074, 8.321, 10.28], [9.448, 9.753, 9.068], [9.271, 3.038, 9.341], [4.009, 2.745, 8.421], [4.92, 9.931, 8.584], [0.769, 5.975, 4.218], [3.045, 6.998, 1.346]], "N": [[0.847, 6.418, 8.486], [4.729, 8.689, 0.132], [10.373, 1.118, 8.816], [7.376, 10.283, 9.002], [2.034, 6.872, 5.693], [4.631, 5.144, 4.988], [4.721, 5.795, 2.128], [1.8, 8.513, 0.399], [6.654, 0.603, 3.919], [4.198, 0.104, 2.273], [9.985, 3.523, 7.438], [8.555, 4.978, 9.792], [1.03, 1.298, 4.983], [7.506, 3.457, 5.23], [7.248, 5.552, 7.219], [8.596, 7.764, 8.792], [3.445, 9.846, 5.262], [3.4, 8.224, 8.084], [8.689, 0.903, 6.188], [5.642, 0.24, 6.898], [8.383, 4.354, 2.117], [8.102, 1.963, 0.656], [5.897, 3.199, 2.788], [3.329, 5.943, 10.076], [9.378, 9.566, 3.28], [9.347, 9.592, 0.524]], "O": [[2.95, 4.563, 7.445], [3.019, 0.187, 9.142], [3.325, 3.685, 1.3], [4.934, 7.781, 5.538], [3.947, 8.154, 2.868], [10.495, 8.818, 5.451], [1.778, 1.25, 0.486], [7.484, 8.471, 5.999], [5.355, 4.176, 8.286], [5.952, 8.097, 8.333], [10.139, 6.675, 0.571], [7.465, 2.328, 8.485], [7.617, 7.197, 1.253], [0.024, 3.365, 0.327], [7.319, 6.073, 4.154], [1.792, 6.145, 2.54], [3.767, 2.121, 3.989], [0.865, 2.975, 2.474], [6.037, 3.888, 0.031], [10.221, 4.248, 4.582], [9.055, 1.86, 3.218], [2.231, 3.267, 9.517], [4.532, 2.58, 6.503], [9.92, 6.959, 3.151], [1.461, 9.546, 3.012], [9.764, 6.545, 5.832], [0.585, 8.939, 8.034], [6.43, 8.538, 3.384], [2.178, 4.222, 4.575], [2.191, 1.762, 7.449], [5.144, 1.374, 9.583], [6.707, 9.997, 1.091], [5.908, 6.274, 9.924]]}}, "structure_relaxed_by_dft": {"cubic_cell_side_angstrom": 10.543, "positions_angstrom": {"Al": [[2.997, 5.252, 5.857], [0.908, 2.962, 4.193], [0.491, 7.584, 6.752], [6.894, 1.311, 9.923], [9.749, 6.419, 9.354], [8.659, 5.787, 1.044], [7.36, 7.421, 7.45], [4.532, 7.248, 9.254], [7.334, 4.351, 3.617], [1.729, 3.015, 0.861], [0.318, 10.158, 4.283], [9.654, 2.992, 1.906], [7.035, 3.32, 1.333], [3.155, 9.644, 3.486], [2.109, 5.126, 8.885], [3.35, 8.175, 6.227], [4.743, 5.014, 0.446], [6.82, 4.974, 9.102], [5.37, 9.21, 1.955], [5.245, 1.458, 3.15], [7.335, 0.825, 7.437], [7.975, 1.686, 4.691], [1.772, 8.056, 9.036], [1.623, 1.37, 9.205]], "Hf": [[5.869, 4.212, 6.302], [10.465, 1.642, 6.846], [3.128, 1.261, 5.701], [5.449, 6.792, 3.821], [5.915, 9.656, 5.258], [8.743, 8.005, 4.425], [8.947, 4.691, 6.231], [10.543, 8.386, 1.662], [8.296, 0.202, 2.021], [2.984, 10.201, 0.606], [4.002, 4.067, 3.163], [7.07, 8.301, 10.299], [9.44, 9.765, 9.075], [9.263, 3.046, 9.358], [4.008, 2.791, 8.428], [4.912, 9.934, 8.597], [0.764, 5.974, 4.222], [3.074, 7.015, 1.336]], "N": [[0.845, 6.435, 8.482], [4.704, 8.666, 0.154], [10.385, 1.129, 8.834], [7.366, 10.298, 9.019], [2.041, 6.877, 5.694], [4.641, 5.143, 4.977], [4.73, 5.793, 2.135], [1.793, 8.509, 0.386], [6.665, 0.605, 3.934], [4.21, 0.114, 2.286], [9.982, 3.515, 7.449], [8.562, 4.99, 9.799], [1.053, 1.288, 4.99], [7.517, 3.46, 5.237], [7.261, 5.563, 7.23], [8.598, 7.778, 8.8], [3.463, 9.851, 5.261], [3.406, 8.235, 8.09], [8.688, 0.904, 6.209], [5.62, 0.238, 6.907], [8.396, 4.349, 2.13], [8.095, 1.958, 0.649], [5.911, 3.201, 2.796], [3.339, 5.94, 10.071], [9.396, 9.567, 3.27], [9.37, 9.597, 0.526]], "O": [[2.936, 4.563, 7.439], [3.005, 0.15, 9.187], [3.321, 3.705, 1.296], [4.946, 7.781, 5.549], [3.955, 8.168, 2.87], [10.523, 8.827, 5.436], [1.772, 1.26, 0.501], [7.497, 8.482, 6.001], [5.349, 4.221, 8.302], [5.953, 8.105, 8.337], [10.152, 6.674, 0.561], [7.459, 2.336, 8.49], [7.648, 7.2, 1.264], [0.007, 3.355, 0.34], [7.325, 6.076, 4.158], [1.789, 6.214, 2.547], [3.79, 2.125, 4.009], [0.872, 2.986, 2.482], [6.053, 3.904, 0.038], [10.241, 4.233, 4.607], [9.073, 1.84, 3.219], [2.217, 3.277, 9.527], [4.549, 2.607, 6.521], [9.918, 6.95, 3.154], [1.475, 9.556, 2.983], [9.784, 6.554, 5.828], [0.57, 8.952, 8.03], [6.433, 8.555, 3.384], [2.188, 4.236, 4.557], [2.222, 1.746, 7.473], [5.13, 1.392, 9.573], [6.712, 9.98, 1.092], [5.922, 6.298, 9.945]]}}, "run_times": ["melt and quench on the learned potential PET-MAD-S 1.6 (with VASP's single points, to correct its pressure), 6 runs (101 atoms): 7,000 to 7,172 s each on 4 vCPUs (AMD EPYC).", "r²SCAN+rVV10 relaxation in VASP, 6 runs (101 atoms): 269 to 416 s each on 16 vCPUs (AMD EPYC, Intel Xeon).", "r²SCAN response to a field in VASP, 4 runs (101 atoms): 732 to 1,768 s each on 16 vCPUs (AMD EPYC, Intel Xeon).", "r²SCAN+rVV10 force constants in VASP, 4 runs (101 atoms): 452 to 774 s each on 16 vCPUs (AMD EPYC, Intel Xeon).", "r²SCAN+rVV10 elastic constants in VASP, 6 runs (101 atoms): 605 to 1,172 s each on 16 vCPUs (AMD EPYC, Intel Xeon).", "HSE06 levels in VASP, 4 runs (101 atoms): 162 to 279 s each on 16 vCPUs (AMD EPYC, Intel Xeon).", "r²SCAN optical spectrum in VASP, 4 runs (101 atoms): 404 to 847 s each on 16 vCPUs (AMD EPYC)."]}